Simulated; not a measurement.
{"formula": "TmPt2B", "space_group": "P6_222", "property": "Bader charges", "method": {"name": "r²SCAN, with Bader's analysis of the density", "program": "our DFT code", "known_error": "In our tests on ten compounds of lanthanides with 4f in the core, our DFT code's charge on the lanthanide was 0.03 to 0.08 e higher than VASP's, and no other element's differed by more."}, "notes": ["A Bader charge is not an oxidation state: in a salt it's usually smaller, and in an alloy it also counts how the atoms share the space.", "Our own script averages the atoms' charges, and gives any maximum of the density on a bond between two like atoms of a non-metal or metalloid to those atoms.", "Electrons between the atoms, as in an electride, count as an atom's unless the density has a maximum there.", "The values leave out spin–orbit coupling.", "The remaining notes are on the crystal's structure and ground state.", "Tm is calculated as trivalent, with its 4f electrons held in the core, so their moment and levels are left out. Its PAW file is pslibrary's, regenerated with an added f projector that was set by agreement with VASP.", "The ground state's values with spin–orbit coupling are our DFT code's without it, plus the changes that VASP finds in r²SCAN, since our DFT code can't add it with our PAW files that hold 4f electrons in the core."], "values": {"mean_charges_e": {"Tm": 1.81, "Pt": -1.07, "B": 0.33}, "mean_basin_volumes_Å3": {"Tm": 14.0, "Pt": 21.3, "B": 6.7}}, "structure": {"cell": {"a": 5.264, "c": 7.933}, "sites": [["Tm", "3c", 0.5, 0, 0], ["Pt", "6i", 0.1522, 0.3044, 0], ["B", "3d", 0.5, 0, 0.5]], "relaxed_in": "r²SCAN", "starting_structure": "a calculated one from the Materials Project"}, "ground_state": {"method": "r²SCAN", "program": "our DFT code", "energy_above_hull_meV_per_atom": 0, "magnetic_order_without_4f_moments": "none"}, "run_times": {"this_property": ["Our DFT code, r²SCAN single point with Bader charges (12 atoms, 700 k-points): 53 s on 4 vCPUs (AMD EPYC)."]}}